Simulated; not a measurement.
{"material": "Hf0.5Zr0.5O2 with Ti on 6.25% of the cation sites, as a (001) film at -1% biaxial strain", "series": ["Hf0.5Zr0.5O2 with 2 X on cation sites, in a cell of 32 formula units, as a (001) film at -1% strain: the element X changes", "Hf0.5Zr0.5O2 with 2 Ti on cation sites, in a cell of 32 formula units, as a (001) film: the strain changes", "Fluorite oxides with 2 Ti on cation sites, in a cell of 32 formula units, as a (001) film at -1% strain: the host changes"], "method": "Plane-wave PAW DFT in our DFT code, with static nuclei, in a neutral periodic cell of 32 formula units, Hf15Zr15Ti2O64. Structures were searched with the learned potential PET-MAD, which also proposed the steps, and relaxed on r²SCAN+rVV10's forces at the k-point (¼, ¼, ¼). Values in r²SCAN, PBEsol and LDA are each relaxed again in that functional, on its own lattice, and HSE06's are single points on the r²SCAN+rVV10 structures. Energies, gaps and charges are taken on four k-points that include Γ, after a search for lower electronic states, which also tries spin in the main method, and in the others if the gap is narrow. A gap is between the last filled and the first empty level there, a defect's included. The smooth cutoff is centred at 570 eV, or 510 eV in HSE06. The film is a bulk cell with no surfaces, whose plane is held at this strain from the same composition's stress-free polar phase (positive is tensile). It can stretch and shear out of that plane. The polar phase's long axis is a, its polar and spacer layers alternate along b, and its polar axis is c. Space groups are those of the pure oxides. Each phase was tested for a plateau by relaxing its atoms further, towards 0.001 eV/Å, and then its cell if they moved, and any fall of over 0.5 meV per formula unit was kept. The cations are in one fixed quasi-random arrangement. Coordinations are Hoppe's effective ones, with their weighted bond lengths. The search for the tetragonal phase leans against forms in which Hf and Zr lose their eighth bond, and of two searches for a sevenfold phase, one that keeps it whole is preferred to one that half collapses. Each rival phase is clamped to the same plane, in the lowest of the orientations that fit it best. The polar phase has the film's named orientation, and is listed again in its own lowest one, which is the fair match for its rivals. Lattices are in the first one's axes. The orientations that are tried follow the pure phase's shape and symmetry, so with dopants or vacancies an untried one can lie lower. The other methods keep the main one's orientations, which needn't be their lowest, as the functionals differ in how far they favour a denser one. A phase that wasn't found may last in an orientation that fits less well. Two cells' levels are lined up by the mean electrostatic potential at their O atoms. There is no vibrational, surface or interface energy.", "known_errors": ["The checks against measurements give mean differences, for r²SCAN+rVV10 unless another method is named. Our marks were set beforehand. A value's is in brackets, and changes between compositions or stresses have to be within 50% of their size, with 80% going the right way.", "The polar phase's lattice constants, against measured ones of HfO2 with Ce, Y or Zr and of ZrO2: 0.6% off on 16 values (mark 1%). This met our marks.", "The HSE06 gap, against a film of Hf0.5Zr0.5O2: 6% too high on 1 value (mark 10%). This met our marks.", "The tetragonal phase's energy over the monoclinic's at 0 K, against the heats of that change in hot HfO2 and ZrO2: 28% too high on 2 values (mark 30%); the change is 98% off. This missed our marks.", "Whether the dopants with which one lab found a high remanent polarisation (Y, La, Sr, Ba, Nd, Sm and Er) favour polar over monoclinic HfO2, at 6.25%, more than those with a low one (Al, Ga, In, Mg, Co and Ni): 42 of 42 pairs go the right way. This met our marks. The order within either group wasn't tested.", "Which way HfO2's phases move with more Y, Sr, Ba, Mg or Ce, against experiment: 5 of 6 go the right way. This met our marks. The wrong one is Mg's.", "Other dopants weren't checked, nor the effects of vacancies or strain.", "VASP's r²SCAN+rVV10 differs by 6% on 23 energies (of 36 meV per formula unit on average).", "In undoped crystals, on 33 energies (of 47 meV per formula unit on average), the differences from the RPA are 6% for r²SCAN+rVV10, 33% for r²SCAN, 13% for PBEsol, 35% for LDA and 50% for HSE06.", "A doped cell's stress-free phases are searched twice, the second time harder. So a lower form may remain.", "Another quasi-random arrangement of the dopants changed 84 energies between phases by 24% on average, and 28 meV per formula unit at most."], "doubts": ["Some of these results are doubtful; see the notes after them."], "energy_over_the_polar_phase_meV_per_formula_unit": {"monoclinic (P2₁/c)": {"r²SCAN+rVV10": -35.6, "r²SCAN": -49.5, "PBEsol": -51.9, "LDA": -40.4, "HSE06": -57.4, "methods_agree_on_the_sign": "yes"}, "antipolar orthorhombic (Pbca)": {"r²SCAN+rVV10": -20.2, "r²SCAN": -15.7, "PBEsol": -17.2, "LDA": -19.3, "HSE06": -14.5, "methods_agree_on_the_sign": "yes"}, "tetragonal (P4₂/nmc)": {"r²SCAN+rVV10": 44.1, "r²SCAN": 40.4, "PBEsol": 39.3, "LDA": 36.1, "HSE06": 38.1, "methods_agree_on_the_sign": "yes"}, "non-polar orthorhombic (Pbcn)": {"r²SCAN+rVV10": 56.4, "r²SCAN": 19.7, "PBEsol": 56.8, "HSE06": -11.7, "methods_agree_on_the_sign": "no among these, but there is no value in LDA"}, "best-oriented polar": {"r²SCAN+rVV10": 0.0, "r²SCAN": 0.0, "PBEsol": 0.0, "LDA": 0.0, "HSE06": 0.0, "methods_agree_on_the_sign": "too close to tell"}}, "lowest_of_these": {"r²SCAN+rVV10": "monoclinic", "r²SCAN": "monoclinic", "PBEsol": "monoclinic", "LDA": "monoclinic", "HSE06": "monoclinic"}, "changes": {"from": "Hf0.5Zr0.5O2 with Ti on 6.25% of the cation sites, as a (001) film at 0% biaxial strain", "the monoclinic (P2₁/c) phase's energy over that of the polar phase in the film's named orientation, in meV per formula unit": {"r²SCAN+rVV10": 1.1, "r²SCAN": -0.8, "PBEsol": 1.7, "LDA": 3.0, "HSE06": -0.2, "methods_agree_on_the_sign": "too close to tell"}, "the antipolar orthorhombic (Pbca) phase's energy over that of the polar phase in the film's named orientation, in meV per formula unit": {"r²SCAN+rVV10": -8.0, "r²SCAN": -9.5, "PBEsol": -7.0, "LDA": -6.0, "HSE06": -11.1, "methods_agree_on_the_sign": "yes"}, "the tetragonal (P4₂/nmc) phase's energy over that of the polar phase in the film's named orientation, in meV per formula unit": {"r²SCAN+rVV10": 2.6, "r²SCAN": 1.9, "PBEsol": -0.8, "LDA": -2.6, "HSE06": 2.0, "methods_agree_on_the_sign": "no"}, "the non-polar orthorhombic (Pbcn) phase's energy over that of the polar phase in the film's named orientation, in meV per formula unit": {"r²SCAN+rVV10": -25.8, "r²SCAN": -27.1, "PBEsol": -23.9, "HSE06": -26.5, "methods_agree_on_the_sign": "yes among these, but there is no value in LDA", "note": "The other case's record lists a doubt on this."}, "the best-oriented polar phase's energy over that of the polar phase in the film's named orientation, in meV per formula unit": {"r²SCAN+rVV10": 0.0, "r²SCAN": 0.0, "PBEsol": 0.0, "LDA": 0.0, "HSE06": 0.0, "methods_agree_on_the_sign": "too close to tell"}, "the polar phase's gap, in eV": {"r²SCAN+rVV10": 0.02, "r²SCAN": 0.01, "PBEsol": 0.02, "LDA": 0.02, "HSE06": 0.04, "methods_agree_on_the_sign": "too close to tell"}, "the polar phase's last filled and first empty levels, in eV": {"HSE06": [0.01, 0.05]}}, "phases": {"polar orthorhombic (Pca2₁)": {"search": "PET-MAD relaxed 17 starts, of which 17 kept this phase, and r²SCAN+rVV10 refined 1.", "r²SCAN+rVV10": {"a_b_c_A": [5.19, 4.968, 5.08], "angles_deg": [90.1, 90.0, 90.0], "volume_per_cation_site_A3": 32.75, "by_element": {"Ti": {"coordination": 6.2, "bond_A": 2.022, "bader_charge_e": 2.36}, "Hf": {"coordination": 6.8, "bond_A": 2.123, "bader_charge_e": 2.73}, "Zr": {"coordination": 6.8, "bond_A": 2.135, "bader_charge_e": 2.69}, "O": {"coordination": 3.4, "bond_A": 2.119, "bader_charge_e": -1.34}}, "mean_anion_shifts_from_fluorite_A": {"tetragonal_along_a": 0.351, "polar_along_c": 0.295, "antipolar_along_c": 0.292}, "mean_stress_in_the_plane_GPa": -4.7, "rms_shift_from_the_pure_phase_A": 0.05}, "r²SCAN": {"a_b_c_A": [5.212, 4.98, 5.093], "angles_deg": [90.1, 90.0, 90.0]}, "PBEsol": {"a_b_c_A": [5.181, 4.964, 5.073], "angles_deg": [90.1, 90.0, 90.0]}, "LDA": {"a_b_c_A": [5.134, 4.926, 5.033], "angles_deg": [90.1, 90.0, 90.0]}, "gap_eV": {"r²SCAN+rVV10": 3.42, "r²SCAN": 3.41, "PBEsol": 3.04, "LDA": 3.06, "HSE06": 4.71}}, "monoclinic (P2₁/c)": {"search": "PET-MAD relaxed 20 starts, of which 20 kept this phase, and r²SCAN+rVV10 refined 2.", "r²SCAN+rVV10": {"a_b_c_A": [5.19, 4.968, 5.284], "angles_deg": [98.3, 90.0, 90.0], "volume_per_cation_site_A3": 33.71, "by_element": {"Ti": {"coordination": 5.9, "bond_A": 2.009, "bader_charge_e": 2.35}, "Hf": {"coordination": 6.7, "bond_A": 2.118, "bader_charge_e": 2.72}, "Zr": {"coordination": 6.7, "bond_A": 2.128, "bader_charge_e": 2.68}, "O": {"coordination": 3.4, "bond_A": 2.115, "bader_charge_e": -1.34}}, "mean_stress_in_the_plane_GPa": -4.7}, "r²SCAN": {"a_b_c_A": [5.212, 4.98, 5.312], "angles_deg": [98.4, 90.0, 90.0]}, "PBEsol": {"a_b_c_A": [5.181, 4.964, 5.294], "angles_deg": [98.6, 90.0, 90.0]}, "LDA": {"a_b_c_A": [5.134, 4.926, 5.244], "angles_deg": [98.6, 90.0, 90.0]}, "gap_eV": {"r²SCAN+rVV10": 3.52, "r²SCAN": 3.49, "PBEsol": 3.11, "LDA": 3.13, "HSE06": 4.78}, "last_filled_and_first_empty_levels'_shifts_from_the_polar_phase_eV": {"HSE06": [-0.08, 0.0]}}, "antipolar orthorhombic (Pbca)": {"search": "PET-MAD relaxed 19 starts, of which 19 kept this phase, and r²SCAN+rVV10 refined 3.", "r²SCAN+rVV10": {"a_b_c_A": [5.19, 4.968, 5.07], "volume_per_cation_site_A3": 32.69, "by_element": {"Ti": {"coordination": 6.4, "bond_A": 2.039, "bader_charge_e": 2.36}, "Hf": {"coordination": 6.9, "bond_A": 2.128, "bader_charge_e": 2.73}, "Zr": {"coordination": 6.8, "bond_A": 2.14, "bader_charge_e": 2.69}, "O": {"coordination": 3.4, "bond_A": 2.124, "bader_charge_e": -1.34}}, "mean_stress_in_the_plane_GPa": -2.8}, "r²SCAN": {"a_b_c_A": [5.212, 4.98, 5.081]}, "PBEsol": {"a_b_c_A": [5.181, 4.964, 5.064]}, "LDA": {"a_b_c_A": [5.134, 4.926, 5.024]}, "gap_eV": {"r²SCAN+rVV10": 3.43, "r²SCAN": 3.41, "PBEsol": 3.05, "LDA": 3.07, "HSE06": 4.7}, "last_filled_and_first_empty_levels'_shifts_from_the_polar_phase_eV": {"HSE06": [-0.13, -0.13]}}, "tetragonal (P4₂/nmc)": {"search": "PET-MAD relaxed 18 starts, of which 18 kept this phase, and r²SCAN+rVV10 refined 4.", "r²SCAN+rVV10": {"a_b_c_A": [5.19, 4.968, 5.089], "angles_deg": [91.1, 89.0, 90.0], "volume_per_cation_site_A3": 32.8, "by_element": {"Ti": {"coordination": 4.6, "bond_A": 1.907, "bader_charge_e": 2.34}, "Hf": {"coordination": 6.4, "bond_A": 2.117, "bader_charge_e": 2.73}, "Zr": {"coordination": 6.7, "bond_A": 2.142, "bader_charge_e": 2.7}, "O": {"coordination": 3.2, "bond_A": 2.113, "bader_charge_e": -1.35}}, "mean_stress_in_the_plane_GPa": -5.1, "rms_shift_from_the_pure_phase_A": 0.17, "share_of_Hf_and_Zr_with_eight_bonds_of_those_that_vacancies_allow": 0.83}, "r²SCAN": {"a_b_c_A": [5.212, 4.98, 5.13], "angles_deg": [91.9, 89.5, 90.0]}, "PBEsol": {"a_b_c_A": [5.181, 4.964, 5.113], "angles_deg": [92.0, 89.5, 90.0]}, "LDA": {"a_b_c_A": [5.134, 4.926, 5.029], "angles_deg": [90.6, 89.7, 90.0]}, "gap_eV": {"r²SCAN+rVV10": 3.86, "r²SCAN": 3.77, "PBEsol": 3.3, "LDA": 3.39, "HSE06": 5.15}, "last_filled_and_first_empty_levels'_shifts_from_the_polar_phase_eV": {"HSE06": [-0.13, 0.31]}}, "non-polar orthorhombic (Pbcn)": {"search": "PET-MAD relaxed 17 starts, of which 17 kept this phase, and r²SCAN+rVV10 refined 1.", "r²SCAN+rVV10": {"a_b_c_A": [5.19, 4.968, 5.63], "volume_per_cation_site_A3": 36.3, "by_element": {"Ti": {"coordination": 5.6, "bond_A": 1.97, "bader_charge_e": 2.38}, "Hf": {"coordination": 5.8, "bond_A": 2.082, "bader_charge_e": 2.74}, "Zr": {"coordination": 5.8, "bond_A": 2.099, "bader_charge_e": 2.71}, "O": {"coordination": 2.9, "bond_A": 2.081, "bader_charge_e": -1.35}}, "mean_stress_in_the_plane_GPa": 1.7}, "r²SCAN": {"a_b_c_A": [5.212, 4.98, 5.665]}, "PBEsol": {"a_b_c_A": [5.181, 4.964, 5.638]}, "gap_eV": {"r²SCAN+rVV10": 3.94, "r²SCAN": 3.9, "PBEsol": 3.55, "HSE06": 5.24}, "last_filled_and_first_empty_levels'_shifts_from_the_polar_phase_eV": {"HSE06": [-0.4, 0.13]}}, "best-oriented polar": {"search": "PET-MAD relaxed 20 starts, of which 20 kept this phase, and r²SCAN+rVV10 refined 3.", "r²SCAN+rVV10": {"a_b_c_A": [5.19, 4.968, 5.08], "angles_deg": [90.1, 90.0, 90.0], "volume_per_cation_site_A3": 32.75, "by_element": {"Ti": {"coordination": 6.2, "bond_A": 2.022, "bader_charge_e": 2.36}, "Hf": {"coordination": 6.8, "bond_A": 2.123, "bader_charge_e": 2.73}, "Zr": {"coordination": 6.8, "bond_A": 2.135, "bader_charge_e": 2.69}, "O": {"coordination": 3.4, "bond_A": 2.119, "bader_charge_e": -1.34}}, "mean_stress_in_the_plane_GPa": -4.7}, "r²SCAN": {"a_b_c_A": [5.212, 4.98, 5.093], "angles_deg": [90.1, 90.0, 90.0]}, "PBEsol": {"a_b_c_A": [5.181, 4.964, 5.073], "angles_deg": [90.1, 90.0, 90.0]}, "LDA": {"a_b_c_A": [5.134, 4.926, 5.033], "angles_deg": [90.1, 90.0, 90.0]}, "gap_eV": {"r²SCAN+rVV10": 3.42, "r²SCAN": 3.41, "PBEsol": 3.04, "LDA": 3.06, "HSE06": 4.71}, "last_filled_and_first_empty_levels'_shifts_from_the_polar_phase_eV": {"HSE06": [0.0, 0.0]}}}, "r²SCAN+rVV10_structure_of_the_polar_phase": {"cell_A": [[10.381, 0.0, 0.0], [0.0, 9.937, 0.0], [-0.005, -0.025, 10.159]], "fractional_positions": {"Ti": "0.0188 0.0056 0.0004; 0.2314 0.5059 0.2518", "Hf": "0.0169 0.0101 0.4996; 0.9832 0.2389 0.7506; 0.0171 0.5086 0.4982; 0.9868 0.7414 0.2511; 0.2659 0.2423 0.5000; 0.2652 0.7377 0.4960; 0.4843 0.2443 0.2531; 0.4834 0.2418 0.7503; 0.5161 0.5102 0.0000; 0.5160 0.5090 0.4994; 0.4821 0.7377 0.2491; 0.7335 0.0113 0.7502; 0.7685 0.2385 0.9983; 0.7666 0.2405 0.4997; 0.7660 0.7446 0.0029", "Zr": "0.9858 0.2396 0.2478; 0.0169 0.5098 0.0024; 0.9842 0.7428 0.7494; 0.2329 0.0096 0.2483; 0.2325 0.0085 0.7518; 0.2631 0.2424 0.0003; 0.2332 0.5094 0.7484; 0.2655 0.7401 0.0021; 0.5151 0.0108 0.0013; 0.5146 0.0091 0.4993; 0.4836 0.7412 0.7488; 0.7350 0.0089 0.2481; 0.7351 0.5086 0.2496; 0.7347 0.5091 0.7517; 0.7660 0.7414 0.4998", "O": "0.1317 0.1459 0.1253; 0.1185 0.1464 0.3768; 0.1316 0.1475 0.6265; 0.1116 0.1420 0.8797; 0.0701 0.4143 0.1869; 0.1865 0.4133 0.4270; 0.0649 0.4104 0.6793; 0.1834 0.4114 0.9297; 0.1379 0.6409 0.1316; 0.1189 0.6443 0.3745; 0.1310 0.6472 0.6243; 0.1168 0.6488 0.8779; 0.0634 0.9116 0.1745; 0.1829 0.9097 0.4297; 0.0637 0.9132 0.6803; 0.1800 0.9158 0.9384; 0.3825 0.1125 0.1273; 0.3670 0.1053 0.3755; 0.3812 0.1051 0.6259; 0.3661 0.1069 0.8760; 0.3121 0.3512 0.1902; 0.4362 0.3364 0.4364; 0.3148 0.3385 0.6818; 0.4339 0.3398 0.9331; 0.3822 0.6039 0.1243; 0.3636 0.5986 0.3690; 0.3809 0.6040 0.6212; 0.3682 0.6039 0.8743; 0.3170 0.8403 0.1821; 0.4340 0.8347 0.4320; 0.3125 0.8376 0.6807; 0.4316 0.8413 0.9309; 0.6337 0.1484 0.1255; 0.6182 0.1480 0.3747; 0.6314 0.1478 0.6253; 0.6178 0.1475 0.8749; 0.5648 0.4127 0.1828; 0.6846 0.4117 0.4330; 0.5638 0.4131 0.6832; 0.6852 0.4119 0.9347; 0.6327 0.6472 0.1249; 0.6164 0.6456 0.3748; 0.6317 0.6454 0.6250; 0.6176 0.6479 0.8770; 0.5640 0.9114 0.1831; 0.6852 0.9135 0.4341; 0.5644 0.9134 0.6835; 0.6846 0.9133 0.9331; 0.8874 0.0996 0.1183; 0.8691 0.1042 0.3736; 0.8811 0.1032 0.6236; 0.8681 0.1045 0.8735; 0.8180 0.3375 0.1794; 0.9340 0.3384 0.4326; 0.8145 0.3368 0.6828; 0.9341 0.3415 0.9297; 0.8845 0.6068 0.1264; 0.8696 0.6040 0.3756; 0.8830 0.6035 0.6255; 0.8676 0.6123 0.8779; 0.8140 0.8352 0.1868; 0.9359 0.8391 0.4319; 0.8143 0.8388 0.6853; 0.9369 0.8523 0.9394"}}, "notes_on_the_results": {"doubts": ["Of the Hf and Zr that could have eight bonds in the tetragonal cell, fewer keep them in r²SCAN (37%) and PBEsol (40%) than in r²SCAN+rVV10 (83%). So that cell has distorted there, and part of the difference between the functionals is one of structure.", "In LDA, the Pbcn phase relaxed to a structure nearer to the tetragonal phase. It ended 0.26 Å rms from the pure tetragonal phase, with 0 atoms over 0.7 Å from its sites, and 9% of the way to the antipolar phase."]}, "run_times": ["one phase's search with PET-MAD, and its r²SCAN+rVV10 relaxations in our DFT code, 5 runs (96 atoms): 172 to 412 s each on 4 vCPUs (AMD EPYC).", "one phase's search with PET-MAD, and its r²SCAN+rVV10 relaxations in our DFT code, 5 runs (96 atoms): 161 to 458 s each on 8 vCPUs (AMD EPYC).", "tighter r²SCAN+rVV10 relaxations of the phases in our DFT code, 7 runs (96 atoms): 80 to 333 s each on 8 vCPUs (AMD EPYC, Intel Xeon).", "one phase's r²SCAN+rVV10 relaxations in our DFT code as a clamped film, with starts and steps from PET-MAD, 6 runs (96 atoms): 177 to 1,511 s each on 8 vCPUs (Intel Xeon).", "r²SCAN+rVV10 single points in our DFT code, with a search for lower electronic states and Bader charges (96 atoms): 4,048 s on 8 vCPUs (Intel Xeon).", "the phases, bands and saddle relaxed again in r²SCAN, in our DFT code, with steps from PET-MAD (96 atoms): 3,373 s on 8 vCPUs (Intel Xeon).", "tighter r²SCAN relaxations of the phases in our DFT code (96 atoms): 373 s on 8 vCPUs (Intel Xeon).", "r²SCAN single points in our DFT code, with a search for lower electronic states (96 atoms): 3,195 s on 8 vCPUs (Intel Xeon).", "the phases, bands and saddle relaxed again in PBEsol, in our DFT code, with steps from PET-MAD (96 atoms): 2,299 s on 8 vCPUs (Intel Xeon).", "tighter PBEsol relaxations of the phases in our DFT code (96 atoms): 346 s on 8 vCPUs (Intel Xeon).", "PBEsol single points in our DFT code, with a search for lower electronic states (96 atoms): 319 s on 8 vCPUs (Intel Xeon).", "the phases, bands and saddle relaxed again in LDA, in our DFT code, with steps from PET-MAD (96 atoms): 2,321 s on 8 vCPUs (Intel Xeon).", "tighter LDA relaxations of the phases in our DFT code (96 atoms): 144 s on 8 vCPUs (AMD EPYC).", "LDA single points in our DFT code, with a search for lower electronic states (96 atoms): 306 s on 8 vCPUs (Intel Xeon).", "HSE06 single points in our DFT code, with a search for lower electronic states (96 atoms): 3,002 s on 16 vCPUs (Intel Xeon)."]}